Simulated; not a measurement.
{"formula": "C12H20Cl8N2Ni3O2", "space_group": "P-1", "property": "altermagnetism and spin splitting", "method": {"name": "r²SCAN+rVV10", "program": "dft", "known_error": "Its classing of a given order agreed with a second analysis for all 137 antiferromagnets in our tests, so it is as sure as the calculated order and structure."}, "notes": ["The remaining notes are on the crystal's structure and ground state.", "Without a U, the gap in r²SCAN+rVV10 of a compound with moments on an open d shell can be several times too narrow.", "r²SCAN+rVV10 can choose the wrong magnetic order, or give one to a crystal that really has none."], "values": {"is_altermagnet": false, "largest_spin_moment_within_a_sphere_μB": 1.6}, "structure": {"cell": {"a": 7.533, "b": 8.318, "c": 9.391, "alpha": 85.69, "beta": 83.35, "gamma": 69.54}, "sites": [["N", "2i", 0.0603, 0.2892, 0.3056], ["H", "2i", 0.0513, 0.288, 0.1972], ["H", "2i", 0.0882, 0.2765, 0.7064], ["H", "2i", 0.2207, 0.6639, 0.3888], ["H", "2i", 0.2293, 0.6565, 0.6603], ["H", "2i", 0.2663, 0.3522, 0.9691], ["H", "2i", 0.3503, 0.2294, 0.2713], ["H", "2i", 0.353, 0.1543, 0.9559], ["H", "2i", 0.4635, 0.121, 0.6389], ["H", "2i", 0.4436, 0.3341, 0.5945], ["H", "2i", 0.4473, 0.8249, 0.5348], ["Ni", "1a", 0, 0, 0], ["Ni", "2i", 0.3804, 0.7162, 1.0028], ["C", "2i", 0.0819, 0.2805, 0.5913], ["C", "2i", 0.0929, 0.686, 0.4614], ["C", "2i", 0.1011, 0.6816, 0.6077], ["C", "2i", 0.2314, 0.2541, 0.3529], ["C", "2i", 0.2484, 0.2506, 0.4984], ["C", "2i", 0.438, 0.2176, 0.5511], ["O", "2i", 0.3611, 0.2499, 0.0057], ["Cl", "2i", 0.0712, 0.6878, 0.0058], ["Cl", "2i", 0.2263, 0.9282, 0.1737], ["Cl", "2i", 0.2743, 0.9505, 0.8292], ["Cl", "2i", 0.485, 0.4907, 0.1775]], "relaxed_in": "r²SCAN+rVV10", "starting_structure": "a measured one from the Crystallography Open Database"}, "ground_state": {"method": "r²SCAN+rVV10", "program": "dft", "energy_above_hull_meV_per_atom": 107, "magnetic_order": "antiferromagnetic"}, "notes_on_the_results": {"notes": ["In the calculated order, spins are parallel out to 3.41 Å, and opposed in all of the Ni2–Ni2 pairs at 5.61 Å and in all of the Ni1–Ni2 pairs at 5.92 Å. An element's sites are numbered as they come in the structure. The real crystal's pattern can be another.", "It isn't an altermagnet, since a translation takes one spin's atoms to the other's, which makes the two spins' bands the same at every k-point. None of the orders that were searched is one."]}}